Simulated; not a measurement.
{"formula": "Y3Rh", "space_group": "Pnma", "property": "dilute substitutional solute", "of": {"solute": "Cu"}, "method": {"name": "r²SCAN supercell, relaxed in a fixed cell and corrected for its strain", "program": "dft", "known_error": "In pure non-magnetic metals, plain r²SCAN missed 22 measured heats of solution by 0.13 eV on average and up to 0.5, 32 changes of volume by 0.6 Å³ and up to 3.8, with transition metals' the worst, and 18 bindings with a vacancy by 0.07 eV and up to 0.2, and all three heats at saturation were 0.3 to 0.7 eV too high; no compound was checked; no magnet was checked in this functional."}, "notes": ["One atom of Cu took the place of one of Rh or Y in a ferromagnetic supercell of 48 atoms that repeats every 9.6 Å, and the atoms were relaxed in the fixed cell. Each of three unlike sites was calculated.", "An element's sites are numbered in the order in which the structure lists them."], "caution": "The crystal's structure or ground state is in some doubt; see the notes after the results.", "structure": {"cell": {"a": 7.149, "b": 9.6, "c": 6.356}, "sites": [["Y", "4c", 0.0392, 0.25, 0.1407], ["Y", "8d", 0.1726, 0.0652, 0.6749], ["Rh", "4c", 0.3807, 0.25, 0.9435]], "relaxed_in": "r²SCAN", "starting_structure": "a calculated one from the Materials Project"}, "values": {"replaces": "Rh", "heat_of_solution_from_its_element_eV": -0.42, "chemical_potential_of_the_replaced_atom_for_that_heat_from_its_element_eV": -2.08, "heat_of_solution_at_saturation_eV": 0.06, "change_of_volume_Å3_per_solute_atom": 1.6}, "ground_state": {"method": "r²SCAN", "program": "dft", "energy_above_hull_meV_per_atom": 0, "magnetic_order": "ferromagnetic"}, "notes_on_the_results": {"notes": ["Its heat of solution on Rh is −0.42 eV, counted from fcc Cu (space group Fm-3m), so dissolving it gives off heat. That is for the growth of the host that favours the solute most, with a chemical potential, counted from the element at 0 K, of −2.08 eV for Rh, in equilibrium with elemental Y. The heat would be 1.22 eV on Y2 and 1.33 eV on Y1, in the growth that favours each. So those differences needn't be site preferences. The Cu prefers the site of Rh to that of Y2 by 1.70 eV where the host is grown poorest in Rh, and the site of Rh to that of Y2 by 1.48 eV where it is poorest in Y. At saturation the heat on Rh is 0.06 eV, with chemical potentials, counted from the elements at 0 K, of −0.48 eV for Cu and −2.08 eV for Rh, in equilibrium with elemental Y and solid YCu from the Materials Project. The higher the heat at saturation, the less dissolves.", "With the Cu on Rh, relaxing moves the nearest atoms: 6 Y by 0.03 Å outwards on average. The Cu ends 0.05 Å off the site, and as nearest neighbours has 6 Y at 2.83 to 2.93 Å. By the cell's stress and the host's bulk modulus, each atom of Cu would swell the crystal by 1.6 Å³, or 6% of a mean atom's volume. The Cu has next to no moment. It changes the crystal's net moment by −0.07 μB.", "On Y2 the Cu would change the volume by −16.5 Å³, and has 3 Rh at 2.69 to 3.80 Å and 10 Y at 3.17 to 3.79 Å. On Y1 it would change the volume by −11.8 Å³, ends 0.94 Å off the site, and has 2 Rh at 2.62 Å and 1 Y at 3.00 Å.", "No site between the atoms was calculated. Each cell was relaxed again after the Cu had been pushed 0.3 Å off its place, so that no symmetry could hold it. That gained no more than 0.02 eV. A lower form may still have been missed. Zero-point motion and the entropy of vibrations are left out.", "The remaining notes are on the crystal's structure and ground state.", "DFT often gives a metal weak moments that the real one lacks, so this one's may not be real."]}, "run_times": {"this_property": ["Choice of a supercell: 2 s on 16 vCPUs (AMD EPYC).", "r²SCAN single point, 13 runs (spin-polarised): from 2.9 min (48 atoms, 18 k-points) to 18 min (48 atoms, 120 k-points) on 16 vCPUs (AMD EPYC), summing to 93 min.", "r²SCAN relaxation in a fixed cell, 9 runs (48 atoms, 18 k-points, spin-polarised): from 3.8 min (4 steps) to 7.7 min (8 steps) on 16 vCPUs, summing to 45 min.", "Together these used 37 vCPU-hours.", "Its runs, timed or not, include those on the perfect crystal, but not any shared ones behind its elements' energies and its competing phases."]}}